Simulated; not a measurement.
{"formula": "Sc3SeS3", "space_group": "I4_132", "property": "plasma frequency and Fermi velocity", "method": {"name": "r²SCAN", "program": "The DFT code and BoltzTraP2 26.3.1", "known_error": "In our tests on 28 metals, its plasma frequencies missed the measured ones by 13% in the median and were mostly too high, most of all in the magnets Fe and FeSn, at 1.7 and 2.6 times the measured."}, "notes": ["BoltzTraP2 interpolated the bands from 47 irreducible k-points. The sums over the Fermi surface are at 300 K, without spin–orbit coupling. The plasma frequency is Drude's, unscreened. All electrons are taken to have one mean free path λ, which isn't calculated. Correlations that make electrons heavier are left out."], "structure": {"cell": {"a": 10.58}, "sites": [["Sc", "24g", 0.125, 0.1358, 0.3858], ["Se", "8a", 0.125, 0.125, 0.125], ["S", "24h", 0.125, 0.3694, 0.8806]], "relaxed_in": "r²SCAN", "starting_structure": "a calculated one from the Alexandria database"}, "values": {"plasma_frequency_eV": 2.54, "rms_fermi_velocity_1e5_m_per_s": 3.71, "resistivity_times_mean_free_path_1e-16_ohm_m2": 30.1}, "ground_state": {"method": "r²SCAN", "program": "dft", "energy_above_hull_meV_per_atom": 48, "magnetic_order": "none"}, "notes_on_the_results": {"notes": ["On their own k-mesh, these sums have 0.38 states per eV and atom at the Fermi level.", "The remaining notes are on the crystal's structure and ground state.", "The ground state's Fermi level lies about 1.0 eV above a gap of about 1.3 eV, with 4 electrons between them for every 28 atoms."]}, "run_times": {"this_property": ["r²SCAN single point with band energies, 5 runs (28 atoms, 5×5×5 k-mesh): from 15 s (bands at 10 k-points) to 2.2 min (bands at 320 k-points) on 16 vCPUs (AMD EPYC), summing to 5.4 min.", "BoltzTraP2, band interpolation and Boltzmann transport, 3 runs (28 atoms): from 3 s (9 bands, 10 irreducible k-points) to 3 s (10 bands, 47 irreducible k-points) on 4 vCPUs (AMD EPYC), summing to 9 s.", "Together these used 86 vCPU-minutes."]}}